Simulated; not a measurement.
{"material": "amorphous Ga₃₀Sn₆Te₆₄", "family": "infrared chalcogenide glasses", "design": {"base": "Te", "second": "Ga", "second_percent": 30, "third": "Sn", "third_percent": 6, "fourth": null, "fourth_percent": 0}, "nominal_atomic_percent": {"Ga": 30.0, "Sn": 6.0, "Te": 64.0}, "method": "One cell of this glass, which learned potentials quenched from the melt and DFT then relaxed. One cell's values scatter about the glass's. The melts were cooled under a load, which was chosen to bring six trial glasses near their measured densities. So fast a quench leaves more disorder than a real glass has, and the composition may really crystallise or unmix. VASP then calculated the cells in r²SCAN+rVV10 at one k-point, without spin. A cell counts as relaxed if no force is over 0.15 eV/Å. A learned potential proposes how the ions follow a strain or a field, and directions in which it slides are pinned. That can leave one cell's modulus a fifth too high. The moduli are Voigt's averages, an upper bound. Neighbours are counted within 0.4 Å of the sum of their covalent radii but not across four-membered rings, and their means are over the atoms. The mean bond length averages each kind of bond's median. The formation energy is from the elements' crystals and molecules, whose runs had their own cutoff and k-meshes, with no correction. The electrons' responses are plain r²SCAN's. The spectrum is of independent electrons on a finer mesh, with the empty bands raised by HSE06's shift. Tauc's line is fitted where α is 100,000 to 400,000 per cm. The index is at 1550 nm, from that spectrum alone. The index leaves out the defects' absorption, below the Tauc gap or under 0.25 eV in r²SCAN. A nearly gapless cell's index can be a fifth from the others'.", "check_against_measurements": {"summary": "Against measurements on chalcogenide films and glasses, this method's mean error, and its root-mean-square error in a change, were: density 3% low and 4% (32 cases, and 1 with no value); Young's modulus 14% low and 20% (32 cases); index 7% high and 11% (18 cases); dielectric constant κ 4% high and 24% (8 cases, and 2 with no value); Tauc gap 22% low and 29% (27 cases). Over amorphous materials of all sorts, they were 1% high and 2% for 50 bond lengths, and 1% high and 13% for 53 coordination numbers. Between like materials the Tauc gap did no better than predicting no change. There were too few cases to judge dielectric constant κ. No formation energy or thermal conductivity was compared.", "properties": {"density": {"bar": "met", "least_change_taken_as_resolved": "10%"}, "Young's modulus": {"bar": "missed, with an error in a change of 20%, against a bar of 13% and 44% for predicting no change", "least_change_taken_as_resolved": "22%"}, "refractive index": {"bar": "missed, with an error in a change of 11%, against a bar of 3.5% and 22% for predicting no change", "least_change_taken_as_resolved": "13%"}, "mean bond length": {"bar": "missed, with an error in a change of 2.7% among films, against a bar of 2% and 22% for predicting no change", "least_change_taken_as_resolved": "4%"}, "mean coordination number": {"bar": "missed, with an error in a change of 13% (15% among films), against a bar of 10% and 69% for predicting no change", "least_change_taken_as_resolved": "17%"}}, "failed": {"Tauc gap, between like materials": "an error in a change of 29%, against a bar of 9% and 24% for predicting no change"}}, "atoms_in_the_cell": {"Ga": 30, "Sn": 6, "Te": 64}, "density_g_per_cm3": 5.416, "youngs_modulus_gpa": 23.883, "mean_coordination": 3.06, "mean_bond_length_angstrom": 2.73, "formation_energy_ev_per_atom": -0.231, "bulk_modulus_gpa": 19.471, "shear_modulus_gpa": 9.217, "failures": [], "structure_from_the_learned_potential": {"cubic_cell_side_angstrom": 14.968, "positions_angstrom": {"Ga": [[8.647, 10.515, 11.729], [1.52, 4.993, 0.162], [8.988, 7.13, 14.147], [4.848, 9.051, 10.546], [2.936, 8.439, 13.172], [1.248, 12.951, 7.091], [11.168, 4.715, 4.109], [1.221, 3.503, 9.479], [1.081, 7.439, 10.158], [8.488, 2.125, 5.158], [13.225, 7.182, 4.624], [13.59, 13.134, 1.78], [10.164, 2.209, 8.852], [7.526, 9.509, 7.807], [6.337, 13.969, 1.74], [1.546, 11.581, 14.836], [10.149, 13.529, 2.725], [10.405, 14.618, 6.842], [12.255, 5.511, 1.17], [6.916, 10.92, 4.842], [4.579, 14.689, 13.336], [3.433, 5.101, 3.432], [2.162, 1.378, 7.148], [3.979, 8.07, 1.686], [11.979, 1.531, 0.646], [4.427, 1.519, 4.08], [14.245, 9.55, 7.43], [4.647, 3.816, 7.155], [6.579, 2.679, 10.985], [10.873, 11.36, 9.168]], "Sn": [[11.921, 10.079, 0.471], [1.813, 0.318, 1.129], [14.36, 5.109, 12.231], [3.204, 9.701, 6.543], [13.125, 5.98, 8.152], [7.516, 13.611, 9.938]], "Te": [[13.477, 4.633, 5.342], [6.156, 11.285, 11.288], [8.255, 5.87, 11.93], [14.518, 4.408, 1.8], [10.592, 3.997, 12.546], [9.459, 9.073, 9.618], [7.462, 1.277, 1.197], [12.201, 0.742, 8.304], [10.119, 12.707, 11.329], [13.84, 0.713, 2.25], [1.954, 4.012, 7.012], [12.605, 12.715, 14.275], [2.061, 13.784, 13.375], [5.2, 7.397, 12.506], [13.511, 10.919, 9.583], [3.763, 10.166, 0.041], [2.246, 5.266, 11.114], [8.413, 8.895, 5.455], [8.142, 1.016, 7.525], [2.252, 9.707, 10.905], [11.971, 11.739, 3.283], [6.688, 12.127, 7.283], [12.798, 2.177, 13.261], [14.83, 8.198, 2.875], [1.909, 0.961, 9.731], [4.498, 10.607, 4.068], [14.468, 10.498, 13.608], [1.026, 12.362, 2.27], [10.031, 12.065, 6.78], [5.219, 0.407, 10.806], [0.1, 13.369, 9.423], [6.653, 2.885, 3.341], [6.413, 13.152, 14.263], [11.663, 6.606, 13.883], [5.399, 8.097, 8.205], [6.464, 8.314, 2.438], [6.128, 4.489, 9.149], [5.329, 5.476, 5.197], [4.762, 1.194, 6.668], [0.884, 7.406, 7.546], [8.941, 9.776, 14.215], [4.447, 2.054, 14.664], [4.19, 14.113, 3.123], [4.039, 5.516, 0.878], [10.54, 3.536, 1.764], [2.255, 2.81, 3.452], [1.767, 2.64, 13.865], [2.388, 7.598, 3.863], [13.474, 7.531, 10.762], [12.035, 8.46, 6.583], [10.142, 4.841, 8.357], [10.271, 14.482, 0.262], [9.076, 4.719, 5.784], [9.15, 1.8, 11.243], [0.874, 14.922, 5.499], [0.776, 7.32, 14.145], [6.396, 4.007, 13.228], [7.749, 6.136, 1.258], [10.556, 0.659, 4.353], [0.443, 10.965, 5.617], [11.143, 7.172, 2.968], [7.957, 12.112, 2.71], [13.63, 3.55, 9.752], [3.794, 12.199, 8.08]]}}, "structure_relaxed_by_dft": {"cubic_cell_side_angstrom": 14.983, "positions_angstrom": {"Ga": [[8.521, 10.544, 11.738], [1.513, 4.994, 0.19], [8.964, 7.181, 14.163], [4.809, 9.026, 10.465], [2.976, 8.42, 13.165], [1.231, 12.937, 7.16], [11.14, 4.78, 4.083], [1.233, 3.475, 9.516], [1.054, 7.415, 10.227], [8.473, 2.142, 5.197], [13.231, 7.227, 4.586], [13.658, 13.17, 1.733], [10.233, 2.205, 8.899], [7.543, 9.538, 7.777], [6.407, 14.011, 1.655], [1.598, 11.571, 14.853], [10.161, 13.585, 2.647], [10.397, 14.644, 6.841], [12.248, 5.638, 1.159], [6.972, 10.895, 4.74], [4.501, 14.737, 13.308], [3.369, 5.052, 3.454], [2.205, 1.294, 7.189], [3.985, 8.044, 1.754], [12.146, 1.652, 0.684], [4.462, 1.522, 4.076], [14.258, 9.508, 7.5], [4.684, 3.784, 7.158], [6.583, 2.694, 10.997], [10.794, 11.351, 9.17]], "Sn": [[11.903, 10.189, 0.419], [1.864, 0.206, 1.21], [14.228, 5.134, 12.206], [3.189, 9.764, 6.677], [13.247, 5.963, 8.075], [7.361, 13.588, 9.971]], "Te": [[13.496, 4.644, 5.286], [6.015, 11.294, 11.289], [8.278, 5.849, 11.949], [14.489, 4.454, 1.803], [10.583, 4.152, 12.532], [9.406, 9.079, 9.662], [7.623, 1.289, 1.311], [12.229, 0.679, 8.309], [9.991, 12.739, 11.292], [13.918, 0.709, 2.315], [1.962, 3.927, 7.06], [12.684, 12.799, 14.224], [2.035, 13.755, 13.364], [5.193, 7.343, 12.376], [13.422, 10.879, 9.645], [3.802, 10.124, 0.051], [2.142, 5.193, 11.246], [8.498, 8.925, 5.455], [8.191, 1.033, 7.586], [2.234, 9.706, 10.899], [11.978, 11.778, 3.203], [6.832, 12.164, 7.229], [13.09, 2.344, 13.326], [14.843, 8.293, 2.887], [1.872, 0.858, 9.83], [4.502, 10.501, 4.183], [14.507, 10.489, 13.659], [1.065, 12.331, 2.273], [10.03, 12.081, 6.741], [5.087, 0.483, 10.752], [0.164, 13.316, 9.552], [6.672, 2.936, 3.358], [6.453, 13.274, 14.139], [11.646, 6.759, 13.903], [5.38, 8.132, 8.092], [6.458, 8.173, 2.554], [6.177, 4.494, 9.137], [5.296, 5.469, 5.207], [4.797, 1.148, 6.673], [0.948, 7.394, 7.595], [8.87, 9.821, 14.217], [4.436, 2.052, 14.69], [4.309, 14.114, 3.12], [4.012, 5.494, 0.91], [10.591, 3.596, 1.712], [2.219, 2.741, 3.501], [1.732, 2.589, 13.958], [2.336, 7.551, 3.907], [13.426, 7.6, 10.709], [12.061, 8.362, 6.669], [10.24, 4.849, 8.363], [10.407, 14.609, 0.19], [9.095, 4.747, 5.826], [9.189, 1.857, 11.294], [0.853, 14.897, 5.55], [0.77, 7.276, 14.078], [6.371, 3.921, 13.285], [7.769, 6.098, 1.226], [10.534, 0.683, 4.338], [0.347, 10.982, 5.696], [11.116, 7.257, 3.003], [7.997, 12.075, 2.576], [13.641, 3.546, 9.677], [3.865, 12.297, 8.042]]}}, "run_times": ["melt and quench on a learned NEP in LAMMPS, and an anneal on PET-MAD-S 1.6, 6 runs (100 atoms): 936 to 1,015 s each on 4 vCPUs (AMD EPYC).", "r²SCAN+rVV10 relaxation in VASP, 6 runs (100 atoms): 680 to 2,081 s each on 16 vCPUs (AMD EPYC).", "r²SCAN response to a field in VASP, with no result, 3 runs: 133 to 152 s each on 16 vCPUs (AMD EPYC).", "r²SCAN+rVV10 elastic constants in VASP, 6 runs (100 atoms): 993 to 2,296 s each on 16 vCPUs (AMD EPYC, Intel Xeon).", "HSE06 levels in VASP, 4 runs (100 atoms): 196 to 372 s each on 16 vCPUs (AMD EPYC, Intel Xeon).", "r²SCAN optical spectrum in VASP, 4 runs (100 atoms): 503 to 1,000 s each on 16 vCPUs (AMD EPYC, Intel Xeon).", "r²SCAN response to a field in VASP (100 atoms): 3,229 s on 16 vCPUs (AMD EPYC).", "r²SCAN+rVV10 force constants in VASP (100 atoms): 733 s on 16 vCPUs (AMD EPYC)."]}